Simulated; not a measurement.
{"formula": "Ba3Cu", "space_group": "Cmcm", "property": "plasma frequency and Fermi velocity", "method": {"name": "r²SCAN+rVV10", "program": "The DFT code and BoltzTraP2 26.3.1", "known_error": "In our tests on 28 metals, its plasma frequencies missed the measured ones by 13% in the median and were mostly too high, most of all in the magnets Fe and FeSn, at 1.7 and 2.6 times the measured."}, "notes": ["BoltzTraP2 interpolated the bands from 616 irreducible k-points. The sums over the Fermi surface are at 300 K, without spin–orbit coupling. The plasma frequency is Drude's, unscreened. All electrons are taken to have one mean free path λ, which isn't calculated. Correlations that make electrons heavier are left out.", "These are the figures of the magnetic order that is given, and can change much with that order."], "values": {"plasma_frequency_eV": 1.29, "rms_fermi_velocity_1e5_m_per_s": 2.38, "resistivity_times_mean_free_path_1e-16_ohm_m2": 75.3, "lowest_plasma_frequency_eV": 1.09, "highest_plasma_frequency_eV": 1.51, "resistivity_times_mean_free_path_along_best_axis_1e-16_ohm_m2": 62.6, "resistivity_times_mean_free_path_along_worst_axis_1e-16_ohm_m2": 101}, "structure": {"cell": {"a": 11.497, "b": 14.983, "c": 4.424}, "sites": [["Ba", "4c", 0, 0.1217, 0.25], ["Ba", "8g", 0.1746, 0.3699, 0.25], ["Cu", "4c", 0, 0.7249, 0.25]], "relaxed_in": "r²SCAN+rVV10", "starting_structure": "a calculated one from the Alexandria database"}, "ground_state": {"method": "r²SCAN+rVV10", "program": "dft", "energy_above_hull_meV_per_atom": null, "magnetic_order": "antiferromagnetic"}, "notes_on_the_results": {"notes": ["The plasma frequency is 1.51 eV along c, 1.22 along a and 1.09 along b, with a root mean square of 1.29. On their own k-mesh, these sums have 0.53 states per eV and atom at the Fermi level.", "The resistivity times λ is 62.6 × 10⁻¹⁶ Ω m² along c, 71.9 along a and 101 along b, with a harmonic mean of 75.3.", "The remaining notes are on the crystal's structure and ground state.", "The spin density's absolute value adds up to 1.58 μB per formula unit, and the moments within atomic spheres, without their signs, to 0.07. Before it's relaxed, this state lies 13.1 meV per atom below the one without spin. DFT often gives a metal weak moments that the real one lacks, so this one's may not be real.", "The energy above the hull has no value, since the competing phases weren't searched for spins that no one atom holds, which could lower them too. The crystal's state without spin lies at least 85 meV per atom above the hull, by our list of measured and predicted phases in the same method, and perhaps much more. Another structure of this formula, one from Alexandria in space group Cmcm too but with its atoms arranged differently, lies 23 meV per atom below the crystal's state without spin."]}, "run_times": {"this_property": ["r²SCAN+rVV10 single point with band energies, 2 runs (8 atoms, 288 k-points, spin-polarised): 6.3 min (bands at 42 k-points) and 10 min (bands at 96 k-points) on 4 vCPUs (Intel Xeon).", "r²SCAN+rVV10 single point with band energies, 5 runs (8 atoms, 288 k-points, spin-polarised): from 1.7 min (bands at 258 k-points) to 4.0 min (bands at 320 k-points) on 16 vCPUs (Intel Xeon), summing to 12 min.", "BoltzTraP2, band interpolation and Boltzmann transport, 4 runs (8 atoms, 12 bands): from 3 s (42 irreducible k-points) to 6 s (616 irreducible k-points) on 4 vCPUs (AMD EPYC), summing to 15 s.", "Together these used 4.3 vCPU-hours."]}}